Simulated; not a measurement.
{"formula": "Ca2Ge", "space_group": "Pnma", "property": "point defect", "of": {"defect": "Ga on Ge's site"}, "method": {"name": "HSE06 supercell at one k-point, with the atoms held where r²SCAN left them after a search in PBEsol, and corrected for its size", "program": "VASP 6.6.1, with our DFT code for the band gap and the permittivities, our DFT code for the step to the valence-band top, and pydefect 0.10.1 for the correction", "known_error": "Only two deep acceptors' levels were checked, which were 0.06 and 0.13 eV deeper than measured. Any check of this hybrid's levels against measurement, here or in the notes, used r²SCAN's step from the supercell's highest filled level to the valence-band top. None was repeated with the hybrid's own step, which is used here. That step is calculated in our DFT code, and is taken to be the same in VASP."}, "notes": ["Charges from +1 to −1 were calculated, in a supercell of 48 atoms whose images lie 11.8 Å apart. There, at one mean-value k-point, away from Γ, VASP relaxed nine defect structures with PBEsol, and then, with r²SCAN, the best at each charge that the defect held. A relaxation stops, often at its first step in the second functional, once it is predicted to gain under 4 meV more in the first or 8 meV in the second, and that gain is counted. One that runs out of steps may have up to 50 meV left. The size correction (after Kumagai and Oba) uses a static permittivity of 23 to 27 by axis.", "Only the nearest neighbours are listed, so longer bonds may be left out."], "caution": "Some of these results are doubtful; see the notes after them.", "structure": {"cell": {"a": 7.654, "b": 4.832, "c": 9.015}, "sites": [["Ca", "4c", 0.0188, 0.25, 0.1768], ["Ca", "4c", 0.1531, 0.25, 0.5757], ["Ge", "4c", 0.2536, 0.25, 0.8966]], "relaxed_in": "r²SCAN", "starting_structure": "a calculated one from the Materials Project"}, "values": {"host_band_gap_eV": 0.74, "stable_charges": [0, -1], "transition_levels": [{"charges": "0/-1", "above_valence_band_eV": null, "below_conduction_band_eV": null}]}, "ground_state": {"method": "r²SCAN", "program": "our DFT code", "energy_above_hull_meV_per_atom": 0, "magnetic_order": "none"}, "notes_on_the_results": {"notes": ["VASP then ran HSE06 on three of the defect's structures and on the perfect cell, with the atoms held. Those are the states that were stable in r²SCAN or might become so, and the hybrid hasn't tested any other charge. The valence-band top is the perfect cell's highest level, moved by HSE06's own step from its k-point to the true top, and the gap of 0.7 eV is HSE06's by our DFT code. The step from the perfect cell's highest filled level to the valence-band top is 0.17 eV, by two HSE06 runs in our DFT code on r²SCAN's structures: the perfect supercell at its one k-point, and the crystal's own cell on a k-mesh. Having only one k-point shifts that level, usually downwards through the exact exchange, and counting the step from it cancels that error.", "A carrier is widely spread in the hybrid. In so small a cell its exchange with itself and the size correction then make its level too deep, so that isn't settled. In our tests such acceptors came out 0.15 to 0.35 eV deeper than measured.", "As the Fermi level rises through the gap, the defect's charge goes from 0 to −1. (0/−1) isn't settled, and came out 0.30 eV above the valence-band top and 0.44 eV below the conduction-band bottom. No positive state was found to be stable in the gap (though the crossing (+1/0) lies only 0.09 eV inside the valence band).", "Counting from the valence-band top, the study from r²SCAN's energies, in the same gap, has (0/−1) at 0.24 eV.", "At a charge of −1, it has 9 Ca at 2.98 to 3.56 Å, where Ge had 9 Ca at 2.99 to 3.58 Å. At a charge of 0, with one unpaired electron and 32% of the atoms' spin on one Ga, it has 9 Ca at 2.99 to 3.58 Å, where Ge had 9 Ca at 2.99 to 3.58 Å.", "At a charge of 0 a carrier has a wide orbital, which in so small a cell gains up to 0.10 eV too much by exchange with itself, so it may be bound that much less.", "Another form of this crystal is 1 meV per atom lower, so this one may be unstable to a distortion that this supercell can't hold.", "The remaining notes are on the crystal's structure and ground state.", "At its size, the gap in r²SCAN is typically 20 to 40% too narrow, by our tests, and can be under half the real one."]}, "run_times": {"this_property": ["Our DFT code, r²SCAN single point (12 atoms, 45 k-points): 9 s on 4 vCPUs (AMD EPYC).", "Our DFT code, HSE06 single point with band energies (12 atoms, 54 k-points, bands at 3 k-points): 2.9 min on 16 vCPUs (AMD EPYC).", "Our DFT code, r²SCAN single point with band energies (12 atoms, 72 k-points, bands at 4 k-points): 10 s on 4 vCPUs (AMD EPYC).", "Our DFT code, r²SCAN DFPT Γ-point phonons, permittivity and Born charges with their ground state (12 atoms, 120 k-points, further k-points of its own for the field's response): 1.8 min on 16 vCPUs (AMD EPYC).", "pydefect, finite-size charge corrections, 12 runs: 2 to 3 s each on 4 vCPUs (AMD EPYC), summing to 25 s.", "Our DFT code, HSE06 single point of the perfect supercell for the step to the valence-band top (48 atoms, 1 k-point): 27 s on 16 vCPUs (Intel Xeon).", "Our DFT code, HSE06 single point with band edges for the step to the valence-band top (12 atoms, 60 k-points): 24 s on 16 vCPUs (Intel Xeon).", "Its runs, timed or not, include those on the perfect crystal, and the semilocal search for the defect's structures."]}}